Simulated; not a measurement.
{"formula": "Tb2O2S", "space_group": "P-3m1", "property": "Seebeck coefficient against doping and temperature", "of": {"carriers": "electrons"}, "method": {"name": "Boltzmann equation at a constant relaxation time, on HSE06's bands without spin–orbit coupling, as our own script fitted them to its levels and r²SCAN's", "program": "Our DFT code and BoltzTraP2 26.3.1", "known_error": "In our only tests with gaps over 1 eV in r²SCAN, on three oxides and TiCoSb, whose gaps reach 2.2 eV, it fell short of all 14 measured coefficients, typically by a third. Those tests were with spin–orbit coupling."}, "notes": ["BoltzTraP2 interpolated the bands from 170 k-points that symmetry leaves distinct, and misses further points near the edges by about 1 meV.", "Each mass is that of one parabolic band with as many electrons and the same conductivity or Seebeck coefficient.", "The values without an axis are for grains of all orientations side by side.", "While one sign of carrier conducts, the coefficient depends on how the relaxation time changes with energy, and not on its length. The second set of values has scattering in proportion to the density of states, which in doped crystals missed measurements by more, nearly always falling short, and sometimes had the wrong sign.", "Doping only moves the Fermi level in the static crystal's bands, which is crude at 10²¹ per cm³. Phonon drag and polarons are left out, and whether the crystal can be so doped or so heated isn't calculated.", "The remaining notes are on the crystal's structure and ground state.", "Tb is calculated as trivalent, with its 4f electrons held in the core, so their moment and levels are left out. Its PAW file is pslibrary's, regenerated with an added f projector that was set by agreement with VASP.", "Tb's filled 4f level can really lie above the anions' bands, and narrow the gap greatly.", "The gap in r²SCAN is usually too narrow, unless a real 4f level lies inside it."], "caution": "Some of these results are doubtful; see the notes after them.", "structure": {"cell": {"a": 3.812, "c": 6.618}, "sites": [["Tb", "2d", "1/3", "2/3", 0.2827], ["O", "2d", "1/3", "2/3", 0.6289], ["S", "1a", 0, 0, 0]], "relaxed_in": "r²SCAN", "starting_structure": "a calculated one from the Materials Project"}, "values": {"net_doping_per_cm3": [1e+18, 1e+19, 1e+20, 1e+21], "seebeck_coefficient_microvolt_per_K": {"300 K": [-492, -297, -123, -38], "600 K": [-586, -389, -202, -76], "900 K": [-648, -450, -259, -110]}, "seebeck_coefficient_with_scattering_by_density_of_states_microvolt_per_K": {"300 K": [-440, -247, -86, -9], "600 K": [-530, -333, -148, -19], "900 K": [-581, -383, -191, -38]}, "seebeck_coefficient_by_axis_microvolt_per_K": {"a": {"300 K": [-492, -296, -122, -36], "600 K": [-584, -387, -199, -71], "900 K": [-644, -446, -254, -103]}, "c": {"300 K": [-494, -298, -125, -42], "600 K": [-591, -394, -207, -86], "900 K": [-658, -460, -270, -127]}}, "conductivity_over_relaxation_time_1e18_per_ohm_m_s": {"300 K": [0.044, 0.44, 4.3, 36], "600 K": [0.042, 0.42, 4.1, 35], "900 K": [0.039, 0.39, 3.8, 33]}, "conductivity_over_relaxation_time_by_axis_1e18_per_ohm_m_s": {"a": {"300 K": [0.048, 0.48, 4.7, 38], "600 K": [0.045, 0.45, 4.4, 36], "900 K": [0.042, 0.42, 4.1, 34]}, "c": {"300 K": [0.036, 0.36, 3.6, 32], "600 K": [0.035, 0.35, 3.5, 32], "900 K": [0.034, 0.34, 3.4, 31]}}, "fermi_level_above_the_conduction_band_bottom_eV": {"300 K": [-0.08, -0.02, 0.07, 0.31], "600 K": [-0.22, -0.1, 0.04, 0.3], "900 K": [-0.39, -0.21, -0.01, 0.27]}, "conductivity_mass_in_electron_masses": {"300 K": [0.64, 0.64, 0.66, 0.79], "600 K": [0.67, 0.67, 0.69, 0.81], "900 K": [0.72, 0.72, 0.73, 0.86]}, "seebeck_mass_in_electron_masses": {"300 K": [0.99, 0.99, 1.0, 1.3], "600 K": [1.0, 1.0, 1.0, 1.3], "900 K": [1.1, 1.1, 1.1, 1.4]}, "highest_power_factor_over_relaxation_time_1e10_W_per_m_K2_s": {"300 K": 6.5, "600 K": 20, "900 K": 40}, "doping_at_that_power_factor_per_cm3": {"300 K": 9e+19, "600 K": 1e+21, "900 K": 1e+21}, "seebeck_coefficient_at_that_power_factor_microvolt_per_K": {"300 K": -130, "600 K": -76, "900 K": -110}, "with_a_coefficient_of_at_least_100_microvolt_per_K": {"highest_power_factor_over_relaxation_time_1e10_W_per_m_K2_s": {"600 K": 20}, "doping_at_that_power_factor_per_cm3": {"600 K": 5e+20}, "seebeck_coefficient_at_that_power_factor_microvolt_per_K": {"600 K": -100}}, "gap_of_these_bands_eV": 4.06}, "ground_state": {"method": "r²SCAN", "program": "our DFT code", "energy_above_hull_meV_per_atom": 0, "magnetic_order_without_4f_moments": "none"}, "notes_on_the_results": {"notes": ["The bands are r²SCAN's, corrected by a fit to HSE06's own levels at 60 k-points. Near the edges the fit misses a point that is left out of it by about 1 meV, on average.", "The bands have a gap of 4.06 eV, against a gap of 3.34 eV in r²SCAN. The 4f electrons of Tb are held in the core. That leaves out their moments, which would scatter the carriers, and their levels, which may lie in the gap and trap them.", "Within 0.3 eV of their bottom, the conduction bands have minima at K (2 valleys) and at Γ (one valley, 0.22 eV higher). Valleys with a barrier of under 15 meV between them count as one.", "These bands leave out spin–orbit coupling, which our DFT code can't give with the PAW files that we made to hold 4f in the core. It would change the coefficient wherever it splits or moves a band's edge. In VASP's r²SCAN, the bands have a gap of 3.30 eV with it, and a gap of 3.36 eV without.", "The highest power factor is sought among the dopings of 10¹⁷ to 10²¹ per cm³ that give the coefficient the carriers' own sign, and leave the Fermi level within 0.5 eV of the gap. At 600 and 900 K it is still rising at one of those limits. At 600 K its coefficient is under 100 μV/K in size, so the carriers' own conduction of heat would leave a poor thermoelectric."]}, "run_times": {"this_property": ["Our DFT code, r²SCAN single point with band energies, 5 runs (5 atoms, 144 k-points): from 6 s (bands at 12 k-points) to 10 s (bands at 100 k-points) on 4 vCPUs (Intel Xeon), summing to 40 s.", "Gaussian-process model of a hybrid's correction to the bands, 3 runs: 1 s each on 4 vCPUs (AMD EPYC), summing to 3 s.", "Our DFT code, HSE06 single point with band energies, 2 runs (5 atoms, 75 k-points, light settings): 67 s (bands at 20 k-points) and 80 s (bands at 28 k-points) on 16 vCPUs (Intel Xeon).", "BoltzTraP2, band interpolation and Boltzmann transport (5 atoms, 4 bands, 170 irreducible k-points): 5 s on 4 vCPUs (AMD EPYC).", "BoltzTraP2, band interpolation and search for valleys (5 atoms, 4 bands, 170 irreducible k-points): 3 s on 4 vCPUs (AMD EPYC).", "Together these used 43 vCPU-minutes."]}}